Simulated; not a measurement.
{"formula": "Sr2MgAg3Bi4", "space_group": "P-4m2", "property": "optical response and colour of a metal", "method": {"name": "r²SCAN+rVV10", "program": "dft", "known_error": "In our tests on 21 metals, its reflectance near 633 nm missed the measured one by 4 percentage points in the median, but by 19 to 28 in copper, TiN and AuAl₂, and in an earlier test by 38 in VN."}, "notes": ["The spectrum is that of independent particles, without local fields or spin–orbit coupling. The free electrons' damping isn't calculated, but taken as 0.1 eV. The transitions between bands are smeared by 0.1 eV, and their lifetimes, which would smooth peaks and dips, are left out.", "A reflectance is a flat surface's at normal incidence, and the colour is that of its mirror reflection in daylight. They and ε are means over polarisations. The film is free-standing and has that mean ε, and the sunlight is AM1.5G. The sphere is far smaller than the wavelength, and a value for a range is a mean over photon energy.", "r²SCAN+rVV10 puts the filled d bands of Ag too high, so any transitions from them begin too low, in a true metal by some tenths of an eV.", "The lowest plasmon is taken as the first energy at which ε₁ rises through zero with an ε₂ under 2, or under 5 if that zero is sharp. The strongest peak of energy loss can lie far higher. Over 8 eV ε₁ often grazes zero, so the plasmon can be many eV wide, and another zero could have counted. Its energy hasn't been tested against measurement."], "structure": {"cell": {"a": 4.819, "c": 12.242}, "sites": [["Sr", "2g", 0, 0.5, 0.2605], ["Mg", "1a", 0, 0, 0], ["Ag", "1b", 0.5, 0.5, 0], ["Ag", "2g", 0, 0.5, 0.6368], ["Bi", "1c", 0.5, 0.5, 0.5], ["Bi", "1d", 0, 0, 0.5], ["Bi", "2g", 0, 0.5, 0.8616]], "relaxed_in": "r²SCAN+rVV10", "starting_structure": "a calculated one from the Alexandria database"}, "values": {"unscreened_plasma_energy_of_free_electrons_eV": 3.98, "least_unscreened_plasma_energy_over_polarisations_eV": 0.86, "polarisation_of_plasmon_and_onset": "across c", "lowest_plasmon_eV": 11.33, "interband_onset_eV": null, "reflectance_percent": {"450 nm": 50, "550 nm": 45, "633 nm": 44, "650 nm": 43}, "permittivity_at_633_nm": {"ε1": 11, "ε2": 16}, "interband_ε2": {"0.5 eV": 6.3, "0.75 eV": 15, "1 eV": 7.7, "1.25 eV": 7.7, "1.5 eV": 7.8, "2 eV": 16, "3 eV": 16, "5 eV": 6.2}, "colour_CIELAB": {"L*": 73, "a*": 0, "b*": -4, "C*": 4}, "sunlight_absorbed_by_an_opaque_piece_percent": 51, "daylight_through_a_10_nm_film_percent": 25, "width_of_hyperbolic_range_eV": 0.75, "absorption_of_a_small_sphere_in_water_um2_per_um3": {"400 to 700 nm": 12, "700 to 1350 nm": 8.0}, "mean_interband_ε2_from_800_to_2500_nm": 9.5}, "ground_state": {"method": "r²SCAN+rVV10", "program": "dft", "energy_above_hull_meV_per_atom": 71, "magnetic_order": "none"}, "notes_on_the_results": {"notes": ["The free electrons' plasma energy is 3.98 eV (4.8 across c and 0.9 along c). The plasmon is given for light polarised across c, where the crystal conducts best. That polarisation's ε₁ first rises through zero at 1.37 eV, but with an ε₂ of 8.6 that is too damped to count as a plasmon. The lowest zero that is sharp, or has little loss, is the plasmon at 11.33 eV.", "Up to 8 eV, the mean ε₂ of the transitions between bands has local peaks of 16 at 0.7 eV and 20 at 2.8 eV. For light polarised across c, the ε₂ of the transitions between bands is already over 1 at 0.3 eV, the lowest energy that is looked at, so no onset is given. A clear window, in which it stays under 1 just above the plasmon, is looked for only where the plasmon lies under 5 eV.", "At 633 nm, by axis, ε is 6.2 + 12i across c and 22 + 25i along c. Depending on the polarisation, it reflects 39% across c and 53% along c, a contrast of 14 points.", "Between 0.5 and 5 eV, a small sphere of it in water absorbs with its most prominent peak at 1.31 eV, where its cross-section for each volume is 11 μm² per μm³ and ε is −1.5 + 8.7i for the polarisation that absorbs most. By 5 eV that cross-section has risen further, to 86. The sphere's plasmon needs ε₁ near −3.5 and a small ε₂.", "From 0.3 eV, the lowest energy that is looked at, to 1.05 eV the crystal is hyperbolic: ε₁ is negative for one polarisation and positive for another, and in both larger in size than ε₂. The loss matters least at 0.44 eV, where ε is −92 + 31i across c and 16 + 5.6i along c. Its upper end is set by the negative ε₁, and just beyond it ε is −9.6 + 9.7i across c."]}, "run_times": {"this_property": ["r²SCAN+rVV10 single point with independent-particle optics (10 atoms, 256 k-points, 128-point k-mesh for the optics, 163 bands, k·p interpolation between the k-points): 2.5 min on 4 vCPUs (AMD EPYC)."]}}